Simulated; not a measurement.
{"formula": "Rb2BaU2O7", "space_group": "I4/mmm", "property": "phonon spectrum", "method": {"name": "harmonic phonons by finite displacements in r²SCAN+U", "program": "Our DFT code for the forces and phonopy 4.13 for the interpolation, with our own scripts for the force constants and sums", "known_error": "In our tests of r²SCAN, 11 of 136 crystals with a measured structure had an imaginary mode, and in 7 crystals whose lowest mode was at 20i to 73i cm⁻¹, VASP's lay within 9 cm⁻¹ of it."}, "notes": ["The force constants are from frozen waves at 5 distinct wavevectors, on a superlattice that is at least 8 Å across.", "Its magnetic state has less symmetry than its space group, as has any distortion that comes with it, which can split modes, and where it makes two kinds of one named point, the softer is listed.", "The LO–TO splitting is from Born charges and ε∞ found by perturbation theory in our DFT code with PBEsol+U, on the crystal as relaxed in PBEsol+U, with a U of 4 eV on uranium, so the longitudinal modes and the highest frequency are less sure than the rest.", "The optical frequencies at Γ are without the shift of the longitudinal modes.", "The zone's boundary is listed only where a wave doubles the cell.", "The dispersion's lines are in the reciprocal axes of the conventional cell, and run from Γ up to the wave that doubles the primitive cell. A point with * is interpolated, which is least sure for the lowest branches, and can make a real mode imaginary. At ζ = 0 the longitudinal modes have their shift for that direction. On a superlattice under 10 Å across, a low mode with * can be off by half or more, as one was in our test of HfVGe. The moments make some equivalent directions unlike. Each line is only one of those, and its indices don't say which.", "A negative frequency is an imaginary one.", "Wavevectors q are in the reciprocal axes of the conventional cell.", "The vibrations are calculated without spin–orbit coupling, which can shift them with such heavy atoms.", "The remaining notes are on the crystal's structure and ground state.", "The ground state's moments on uranium are the spins alone, without the orbital moments that spin–orbit coupling brings. The real moments on uranium, and their order, may be quite different, or they may vanish.", "In our tests on UO₂, CeO₂ and CeF₃, the gap in r²SCAN+U was about 1 to 3 eV too narrow (against the measured gaps in Chen and Kaltsoyannis, J. Phys. Chem. C 126, 11426, 2022; Lukens et al., Chemical Science, 2023; and Itoh et al., Journal of Luminescence, 2009).", "With spin–orbit coupling a gap in r²SCAN+U is usually too narrow, so it needn't be nearer the real one than the gap without.", "r²SCAN+U can choose the wrong magnetic order, or give one to a crystal that really has none."], "caution": "Some of these results are doubtful; see the notes after them.", "values": {"has_imaginary_modes": true, "most_imaginary_frequency_cm-1": -29, "most_imaginary_at": "q = (1/2, 1/2, 0)", "highest_frequency_cm-1": 776, "optical_frequencies_at_gamma_cm-1": [57, 57, 65, 65, 83, 83, 85, 85, 92, 100, 114, 124, 193, 193, 198, 198, 211, 211, 220, 220, 222, 236, 236, 237, 276, 321, 438, 438, 440, 440, 539, 672, 692], "highest_longitudinal_frequency_at_gamma_cm-1": 708, "frequencies_at_zone_boundary_cm-1": {"q = (1/2, 1/2, 0)": [-29, -14, 34, 57, 67, 70, 81, 83, 85, 86, 87, 88, 90, 109, 125, 134, 160, 163, 165, 215, 217, 251, 256, 277, 279, 314, 319, 329, 329, 345, 359, 366, 542, 565, 765, 776], "q = (0, 0, 1)": [18, 18, 44, 47, 47, 72, 72, 81, 81, 84, 86, 86, 101, 119, 137, 195, 195, 196, 196, 210, 210, 220, 220, 222, 236, 236, 237, 287, 323, 438, 438, 440, 440, 653, 694, 710], "q = (1/2, 0, 1/2)": [63, 65, 65, 71, 72, 76, 77, 79, 81, 82, 92, 99, 105, 134, 142, 154, 186, 201, 204, 214, 222, 230, 233, 238, 256, 258, 298, 300, 349, 366, 437, 440, 535, 568, 724, 739]}, "dispersion_cm-1": {"(ζ, 0, 0)": {"ζ = 0": [0, 0, 0, 57, 57, 65, 65, 83, 83, 85, 92, 100, 101, 114, 124, 193, 193, 198, 198, 211, 217, 220, 220, 223, 236, 237, 276, 280, 321, 438, 438, 440, 539, 637, 672, 692], "ζ = 1/2*": [64, 64, 65, 70, 72, 76, 76, 77, 81, 84, 92, 101, 103, 134, 142, 154, 186, 201, 204, 214, 222, 230, 233, 238, 256, 258, 299, 299, 349, 366, 437, 440, 535, 568, 724, 739], "ζ = 1": [18, 18, 44, 47, 47, 72, 72, 81, 81, 84, 86, 86, 101, 119, 137, 195, 195, 196, 196, 210, 210, 220, 220, 222, 236, 236, 237, 287, 323, 438, 438, 440, 440, 653, 694, 710]}, "(ζ, ζ, 0)": {"ζ = 0": [0, 0, 0, 57, 57, 65, 65, 83, 83, 85, 92, 100, 101, 114, 124, 193, 193, 198, 198, 211, 217, 220, 220, 223, 236, 237, 276, 280, 321, 438, 438, 440, 539, 637, 672, 692], "ζ = 1/4*": [56, 58, 68, 70, 75, 76, 80, 80, 93, 103, 105, 113, 113, 125, 132, 133, 161, 166, 180, 195, 198, 233, 243, 259, 268, 288, 298, 307, 342, 367, 409, 412, 552, 571, 734, 739], "ζ = 1/2": [-29, -14, 34, 57, 67, 70, 81, 83, 85, 86, 87, 88, 90, 109, 125, 134, 160, 163, 165, 215, 217, 251, 256, 277, 279, 314, 319, 329, 329, 345, 359, 366, 542, 565, 765, 776]}, "(0, 0, ζ)": {"ζ = 0": [0, 0, 0, 57, 57, 65, 65, 83, 83, 85, 85, 100, 107, 123, 124, 193, 193, 198, 198, 211, 211, 220, 220, 223, 236, 236, 237, 289, 321, 438, 438, 440, 440, 650, 692, 708], "ζ = 1/2*": [12, 12, 28, 52, 52, 69, 69, 82, 82, 85, 85, 94, 102, 119, 133, 193, 193, 198, 198, 210, 210, 220, 220, 222, 236, 236, 237, 288, 322, 438, 438, 440, 440, 651, 693, 709], "ζ = 1": [18, 18, 44, 47, 47, 72, 72, 81, 81, 84, 86, 86, 101, 119, 137, 195, 195, 196, 196, 210, 210, 220, 220, 222, 236, 236, 237, 287, 323, 438, 438, 440, 440, 653, 694, 710]}}, "density_of_states": {"bin_width_cm-1": 40, "percent_of_modes": [1, 18, 18, 8, 9, 10, 8, 6, 5, 3, 5, 0, 0, 2, 2, 1, 0, 1, 4, 1], "percent_imaginary": "<0.1"}, "mean_frequency_cm-1": null, "zero_point_energy_meV_per_atom": null, "vibrational_entropy_J_per_K_mol_atoms": null, "isochoric_heat_capacity_J_per_K_mol_atoms": null}, "structure": {"cell": {"a": 4.386, "c": 22.818}, "sites": [["Rb", "4e", 0, 0, 0.1927], ["Ba", "2a", 0, 0, 0], ["U", "4e", 0, 0, 0.4039], ["O", "2b", 0, 0, 0.5], ["O", "4e", 0, 0, 0.3171], ["O", "8g", 0, 0.5, 0.0867]], "relaxed_in": "r²SCAN+U (U = 1 eV on uranium)", "starting_structure": "a calculated one from the Alexandria database"}, "ground_state": {"method": "r²SCAN+U", "program": "our DFT code", "energy_above_hull_meV_per_atom": 0, "magnetic_order": "antiferromagnetic"}, "notes_on_the_results": {"notes": ["There are imaginary modes at 2 of the 5 wavevectors that were calculated. The lowest calculated mode is 29i cm⁻¹ at q = (1/2, 1/2, 0). It has 100% of its kinetic energy on O, and moves the atoms mostly perpendicular to c. O moves furthest. So the crystal would distort at 0 K, unless zero-point motion prevents it. Heat can make such a structure stable, which harmonic phonons can't show.", "The sums over the modes don't count as values, since they need every mode to be real. With every imaginary mode taken as a real one of the same size, the sums over the zone give a mean frequency of 232 cm⁻¹, a zero-point energy of 43.2 meV per atom, and at 298 K an entropy of 31.0 and a heat capacity of 21.8 J/(K·mol of atoms). The lowest gap in the spectrum runs from 659 to 672 cm⁻¹.", "The forces are those of its calculated antiferromagnetic order at 0 K."]}, "run_times": {"this_property": ["Our DFT code, r²SCAN+U single point, 54 runs (spin-polarised): from 53 s (24 atoms, 96 k-points) to 16 min (48 atoms, 48 k-points) on 16 vCPUs, summing to 5.9 h.", "Our DFT code, PBEsol+U single point, 4 runs (24 atoms, spin-polarised): from 44 s (15 k-points, light settings) to 51 s (24 k-points) on 4 vCPUs (Intel Xeon), summing to 3.2 min.", "Our DFT code, PBEsol+U single point (24 atoms, 120 k-points, spin-polarised): 54 s on 16 vCPUs (Intel Xeon).", "Our DFT code, PBEsol+U search for the lowest filling of the orbitals, 2 runs (24 atoms, 9 k-points, spin-polarised, light settings): 33 to 34 s each on 4 vCPUs (Intel Xeon).", "Our DFT code, PBEsol+U relaxation (24 atoms, 24 k-points, spin-polarised, 7 steps): 31 s on 16 vCPUs (AMD EPYC).", "Our DFT code, PBEsol+U single point with band energies, 2 runs (24 atoms, 120 k-points, spin-polarised): 43 s (bands at 10 k-points) and 61 s (bands at 48 k-points) on 16 vCPUs (Intel Xeon).", "Our DFT code, PBEsol+U DFPT permittivity and Born charges with their ground state (24 atoms, 24 k-points, 96-point k-mesh for the field's response in a reduced basis, spin-polarised): 6.9 min on 16 vCPUs (Intel Xeon).", "phonopy, phonon spectrum and thermal properties from given force constants (12 atoms): 6 s on 4 vCPUs (Intel Xeon).", "phonopy, phonon density of states from given force constants (12 atoms): 3 s on 4 vCPUs (Intel Xeon).", "phonopy, phonon dispersion from given force constants (12 atoms): 1 s on 4 vCPUs (Intel Xeon).", "Together these used 97 vCPU-hours."]}}